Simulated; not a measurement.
{"what": "The passage of one Ca atom through monolayer h-BN with a 21.8° tilt boundary of pentagons and heptagons, with N–N bonds.", "series": ["Metals through monolayer h-BN with a 21.8° tilt boundary of pentagons and heptagons, with N–N bonds (the metal changes)", "Ca through openings in monolayer h-BN (the opening changes)"], "method": "Plane-wave PAW DFT in our DFT code, with a smooth cutoff about 510 eV, Gaussian smearing of 0.01 eV, a dipole correction and a search for lower electronic states at each minimum and top. Structures, and every value that names no other method, are from r²SCAN+rVV10 on Γ alone, at its own lattice constant. The values of HSE06+rVV10, rev-vdW-DF2, RPBE are single points at those structures, and not their own minima or saddles. HSE06's rVV10 has our DFT code's own fitted damping. RPBE has no dispersion. The periodic cell is neutral, with one guest, and the sheet free-standing, with no substrate, metal film or field. Energies are static, with no zero-point or thermal terms, and with collinear spin and no spin–orbit coupling.", "search": "The learned potential PET-MAD-S 1.6 proposed the structures: it dropped the atom on up to ten spots of each face (or of one, where they're alike) and put it at 16 random places in the sheet, all within 2.3 Å of the defect's middle, and relaxed 15 ways through, of which 1 had its minima relaxed in DFT. The minima and tops given here were then relaxed in r²SCAN+rVV10, with every atom free and the cell fixed, the tops by a climbing elastic band. The atom was also dropped into the widest channel in r²SCAN+rVV10 itself. The path is the lowest over all those hops, which may be joined through copies by symmetry. Hops that looked far lower than the highest weren't climbed. No path was tried on which the atom stays behind in place of one of the sheet's, so a lower route may exist.", "lab_check": "The barriers are unchecked, as we found no measured one for a metal's passage through a known opening. Against related measurements, mostly on supported sheets or bulk crystals, r²SCAN+rVV10 missed two of our marks. Taking a top under the free atom's energy plus 0.3 eV as passable, it gave 4 of 5 reported outcomes (3 of them inferred with DFT's help), but not the only one that was blocked, Au at bilayer silica. For K on graphene it gave a binding 46% (0.46 eV) stronger, and a height just over 7% lower, than those on graphite, against marks of 25% and 7%. It met our marks on 6 bond lengths in graphene's holes (1.2% off on average; 4 are EXAFS fits of N-doped carbon powders) and on adatoms' sites and magnetism (5 of 6 right, but not Co's site).", "known_errors": "The search can miss a lower path or minimum. A second one, with other random starts and twice the effort, moved 5 of 58 random cases' barriers by over 0.1 eV: one down by 0.4 eV (53%), and four up by 8 to 14%. Another learned potential led DFT to a barrier over 0.1 eV lower in 2 of 27 (by 4 to 5%), and to such a deeper minimum in 1 of 28 (by 7% of its binding). Cells about twice as large moved 10 barriers by 0.05 eV on average (1.5% of their mean, but 45% of the smallest), and their binding energies by up to 7%, though the cases that depend most on the k-mesh weren't among them. In 4 cases VASP, on the same structures, differed by up to 0.02 eV in the barrier (at most 8%) and up to 0.13 eV in the binding energy (29% of that one).", "definitions": "A minimum counts if the guest has pulled none of the sheet's atoms from its place and lies within 3.1 Å of the defect's axis, or else only where no other was found. A landing is the lowest such one that an atom dropped from that side relaxed into, which can lie within the sheet, or at which the proposed paths stopped at over 0.5 Å from the middle on that side, if the way from there has the same top. A barrier is the path's top over that landing, so it leaves out the energy to get away again afterwards. The binding energy is the free atom's and the empty sheet's, less that of the deepest minimum that counts, which needn't lie on the path. A height is over the sheet's middle plane, as that lies about the atom. The solid metal is fcc Ca.", "empty_sheet": {"cell": "B48N48", "unstrained_lattice_constant_A": 2.499, "faces_are_alike": false, "widest_straight_channel_radius_to_the_nuclei_A": 1.58, "buckling_A": 2.12, "cell_moment_muB": {"r²SCAN+rVV10": 0.0, "HSE06+rVV10": 0.0, "rev-vdW-DF2": 0.0, "RPBE": 0.0}, "highest_filled_and_lowest_empty_level_from_the_upper_vacuum_eV": {"r²SCAN+rVV10": [-5.38, -2.06], "HSE06+rVV10": [-5.95, -1.81]}, "about": "The cell holds two opposed boundaries, 9.7 Å apart, and its sides were relaxed before the guest came. The second has the other element's like bonds, and the levels can be its."}, "free_atom_moment_muB": {"r²SCAN+rVV10": 0.0, "HSE06+rVV10": 0.0, "rev-vdW-DF2": 0.0, "RPBE": 0.0}, "energies": {"barrier_from_above_eV": {"r²SCAN+rVV10": 3.27, "HSE06+rVV10": 3.38, "rev-vdW-DF2": 3.14, "RPBE": 2.86}, "barrier_from_below_eV": {"r²SCAN+rVV10": 4.16, "HSE06+rVV10": 4.23, "rev-vdW-DF2": 4.07, "RPBE": 3.98}, "binding_energy_eV": {"r²SCAN+rVV10": 2.37, "HSE06+rVV10": 1.75, "rev-vdW-DF2": 2.07, "RPBE": 1.87}, "top_over_the_free_atom_eV": {"r²SCAN+rVV10": 1.79, "HSE06+rVV10": 2.49, "rev-vdW-DF2": 2.0, "RPBE": 2.11}, "deepest_minimum_over_the_solid_metal_eV": {"r²SCAN+rVV10": -0.13}, "top_over_the_solid_metal_eV": {"r²SCAN+rVV10": 4.02}, "deepest_minimum_over_an_adatom_on_the_perfect_sheet_eV": {"r²SCAN+rVV10": -2.18, "HSE06+rVV10": -1.53, "rev-vdW-DF2": -1.87, "RPBE": -1.97}, "top_over_an_adatom_on_the_perfect_sheet_eV": {"r²SCAN+rVV10": 1.98, "HSE06+rVV10": 2.71, "rev-vdW-DF2": 2.21, "RPBE": 2.01}}, "agreement": {"barrier_from_above": "The 4 functionals span 0.52 eV (16% of r²SCAN+rVV10's value), and agree on the sign.", "binding_energy": "The 4 functionals span 0.62 eV (26% of r²SCAN+rVV10's value), and agree on the sign.", "top_over_the_free_atom": "The 4 functionals span 0.70 eV (39% of r²SCAN+rVV10's value), and agree on the sign."}, "rates": {"about": "log₁₀ of the passages a second of an atom at the upper landing, by Arrhenius's law with an assumed, and not calculated, attempt frequency of 10¹³ per second. It leaves out getting away on the far side, and the atom's leaving by easier ways.", "at_100_C": {"r²SCAN+rVV10": -31.2, "HSE06+rVV10": -32.7, "rev-vdW-DF2": -29.4, "RPBE": -25.6, "spread_in_decades": 7.0}, "at_400_C": {"r²SCAN+rVV10": -11.5, "HSE06+rVV10": -12.3, "rev-vdW-DF2": -10.5, "RPBE": -8.4, "spread_in_decades": 3.9}}, "landing_from_above": {"height_A": 1.9, "nearest_neighbours_A": {"N": [2.11, 2.6, 2.61], "B": [2.4, 2.71]}, "guest_hirshfeld_moment_muB": 0.0, "guest_bader_charge_e": 1.51, "sheet_bonds_opened": ["N–N from 1.43 to 2.69 Å"], "largest_move_of_a_sheet_atom_A": 1.46, "cell_moment_muB": {"r²SCAN+rVV10": 0.0, "HSE06+rVV10": 0.0, "rev-vdW-DF2": 0.0, "RPBE": 0.0}, "highest_filled_and_lowest_empty_level_from_the_upper_vacuum_eV": {"r²SCAN+rVV10": [-4.24, -1.81], "HSE06+rVV10": [-4.87, -2.1]}}, "landing_from_below": {"height_A": -2.0, "nearest_neighbours_A": {"N": [2.12, 2.12], "B": [2.74, 2.78, 2.78]}, "guest_hirshfeld_moment_muB": 0.0, "guest_bader_charge_e": 1.49, "sheet_bonds_opened": ["N–N from 1.43 to 2.59 Å"], "largest_move_of_a_sheet_atom_A": 1.19, "cell_moment_muB": {"r²SCAN+rVV10": 0.0, "HSE06+rVV10": 0.0, "rev-vdW-DF2": 0.0, "RPBE": 0.0}, "highest_filled_and_lowest_empty_level_from_the_upper_vacuum_eV": {"r²SCAN+rVV10": [-4.99, -2.21], "HSE06+rVV10": [-5.6, -2.56]}}, "top_of_the_path": {"height_A": -0.14, "nearest_neighbours_A": {"N": [2.08, 2.11, 2.41, 2.6], "B": [2.42, 2.61, 2.62]}, "guest_hirshfeld_moment_muB": 0.0, "guest_bader_charge_e": 1.48, "sheet_bonds_opened": ["N–N from 1.43 to 3.30 Å", "B–N from 1.45 to 3.87 Å"], "largest_move_of_a_sheet_atom_A": 2.48, "cell_moment_muB": {"r²SCAN+rVV10": 0.0, "HSE06+rVV10": 0.0, "rev-vdW-DF2": 0.0, "RPBE": 0.0}, "highest_filled_and_lowest_empty_level_from_the_upper_vacuum_eV": {"r²SCAN+rVV10": [-5.34, -3.04], "HSE06+rVV10": [-5.91, -2.86]}, "energy_of_bending_the_sheet_alone_eV": 9.34}, "path": {"about": "From above to below, in r²SCAN+rVV10. Energies count from the landing from above, and the images' include the smearing's entropy.", "steps": [{"minimum_eV": 0.0, "height_A": 1.9, "nearest_neighbours_A": {"N": [2.11, 2.6, 2.61], "B": [2.4, 2.71]}}, {"hop": "climbed", "top_eV": 3.27, "images_height_A": [1.9, 1.96, 1.84, 1.38, -0.14, -1.29, -1.69, -1.95, -2.0], "images_eV": [0.0, 0.05, 0.82, 1.68, 3.27, 1.9, 0.6, -0.76, -0.89], "images_cell_moment_muB": [0, 0, 0, 0, 0, 0, 0, 0, 0]}, {"minimum_eV": -0.89, "height_A": -2.0, "nearest_neighbours_A": {"N": [2.12, 2.12], "B": [2.74, 2.78, 2.78]}}], "crosses_this_far_from_the_axis_A": 1.1}, "structures": {"about": "Cartesian positions in Å, from r²SCAN+rVV10, of the guest and of 24 of the sheet's atoms about its way.", "cell": [[13.253, 0.0, 0.0], [0.0, 19.338, 0.0], [0.0, 0.0, 14.0]], "empty": ["N -3.33 2.40 -0.68", "B -2.83 1.11 -0.91", "N -1.46 0.71 -0.86", "N 0.97 1.36 -0.62", "B -0.44 1.68 -0.63", "N -0.94 3.06 -0.43", "B -2.35 3.40 -0.40", "B 1.88 2.52 -0.53", "B 3.79 -1.11 -0.91", "B -2.35 -3.40 -0.40", "N -0.94 -3.06 -0.43", "N 2.93 0.00 -1.04", "B 3.79 1.11 -0.91", "B -0.01 -4.13 -0.19", "N -1.46 -0.71 -0.86", "B -0.44 -1.68 -0.63", "N 0.97 -1.36 -0.62", "B 1.54 0.00 -0.78", "N 1.41 -3.86 -0.24", "B 1.88 -2.52 -0.53", "N 3.30 -2.40 -0.68", "N -3.33 -2.40 -0.68", "B -2.83 -1.11 -0.91", "N -3.70 0.00 -1.04"], "landing_from_above": ["Ca -1.13 -1.32 0.94", "N -3.31 2.31 0.06", "B -2.73 1.00 0.08", "N -1.42 0.74 0.60", "N 0.92 1.34 -0.28", "B -0.48 1.68 0.12", "N -0.94 3.07 0.04", "B -2.35 3.37 0.12", "B 1.85 2.50 -0.22", "B 3.77 -1.07 -0.94", "B -2.38 -3.46 -0.92", "N -0.95 -3.15 -0.91", "N 2.90 0.04 -0.92", "B 3.78 1.12 -0.69", "B -0.01 -4.20 -0.60", "N -1.44 -0.81 -1.59", "B -0.49 -1.76 -1.33", "N 0.90 -1.38 -0.83", "B 1.47 0.02 -0.71", "N 1.39 -3.89 -0.60", "B 1.85 -2.53 -0.78", "N 3.28 -2.38 -0.86", "N -3.33 -2.40 -1.08", "B -2.76 -1.06 -1.20", "N -3.55 -0.05 -0.49"], "landing_from_below": ["Ca -0.26 -0.04 -3.05", "N -3.31 2.35 -0.67", "B -2.79 1.20 -1.39", "N -1.47 1.27 -1.91", "N 0.91 1.39 -0.97", "B -0.54 1.89 -1.07", "N -0.95 3.09 -0.35", "B -2.37 3.37 -0.31", "B 1.85 2.54 -0.70", "B 3.79 -1.11 -0.92", "B -2.37 -3.37 -0.21", "N -0.95 -3.08 -0.25", "N 2.91 -0.01 -1.05", "B 3.79 1.10 -0.96", "B -0.01 -4.12 0.01", "N -1.46 -1.31 -1.86", "B -0.53 -1.90 -1.00", "N 0.91 -1.40 -0.92", "B 1.49 0.00 -0.94", "N 1.40 -3.85 -0.20", "B 1.86 -2.54 -0.62", "N 3.29 -2.40 -0.71", "N -3.31 -2.35 -0.59", "B -2.79 -1.23 -1.34", "N -3.62 -0.01 -1.39"], "top_of_the_path": ["Ca -0.64 -0.95 -1.33", "N -3.27 2.35 -0.63", "B -2.74 1.14 -1.22", "N -1.36 1.01 -1.37", "N 1.00 1.41 -0.49", "B -0.43 1.82 -0.71", "N -0.89 3.13 -0.27", "B -2.32 3.39 -0.28", "B 1.91 2.55 -0.35", "B 3.84 -1.06 -0.90", "B -2.50 -3.53 -0.71", "N -1.13 -3.50 -1.40", "N 3.01 0.07 -0.99", "B 3.87 1.16 -0.81", "B -0.02 -4.28 -0.70", "N -2.24 -1.76 -2.93", "B -1.60 -2.82 -2.50", "N 1.15 -1.27 -0.26", "B 1.66 0.05 -0.54", "N 1.35 -3.85 -0.55", "B 1.90 -2.45 -0.53", "N 3.34 -2.37 -0.74", "N -3.39 -2.41 -0.88", "B -3.16 -1.34 -1.86", "N -3.67 -0.02 -1.49"]}, "run_times": ["relaxation with r²SCAN+rVV10 in our DFT code (2 atoms): 4 s on 8 vCPUs (AMD EPYC).", "starting structures, relaxed by the learned potential PET-MAD-S 1.6 (96 atoms): 104 s on 4 vCPUs (AMD EPYC).", "relaxation with r²SCAN+rVV10 in our DFT code (96 atoms): 42 s on 16 vCPUs (AMD EPYC).", "r²SCAN+rVV10 relaxations in our DFT code, with searches for lower electronic states, 13 runs (96 to 97 atoms): 32 to 1,018 s each on 16 vCPUs (AMD EPYC, Intel Xeon).", "a search for resting places and paths, by the learned potential PET-MAD-S 1.6 (97 atoms): 1,454 s on 8 vCPUs (AMD EPYC).", "r²SCAN+rVV10 climbing elastic band in our DFT code, with a search for lower electronic states at its top, 3 runs (97 atoms): 426 to 1,574 s each on 16 vCPUs (AMD EPYC, Intel Xeon).", "single points in our DFT code, with searches for lower electronic states, by r²SCAN+rVV10, rev-vdW-DF2, RPBE, 5 runs (1 to 97 atoms): 54 to 311 s each on 16 vCPUs (AMD EPYC, Intel Xeon).", "HSE06+rVV10 single point in our DFT code, started from r²SCAN+rVV10's, with searches for lower electronic states, 3 runs (97 atoms): 21 to 24 s each on one H100.", "single points in our DFT code, with searches for lower electronic states, by r²SCAN+rVV10 (96 atoms): 146 s on 16 vCPUs (Intel Xeon).", "HSE06+rVV10 single point in our DFT code, started from r²SCAN+rVV10's, with searches for lower electronic states, 2 runs (1 to 96 atoms): 18 to 23 s each on one H200.", "r²SCAN+rVV10 relaxation of the solid metal in our DFT code (1 atoms): 44 s on 8 vCPUs (AMD EPYC)."]}